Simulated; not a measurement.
{"formula": "Ti2Te", "space_group": "I4/mmm", "property": "relaxed structure and formation energy", "method": {"name": "r²SCAN", "program": "dft", "known_error": "On compounds other than oxides and halides in our tests, it missed measured formation enthalpies by 0.06 eV per atom and volumes by 1.6% on average. Its competing phases and elements may have used any of our builds. Put on one zero, their energies agreed within 0.13 meV per atom in nine of ten, but about one magnetic run in fifty ended in another state."}, "notes": ["A learned potential took the relaxation's first steps, and DFT finished it. No distortion of lower symmetry was looked for, except any that an order of spins or orbitals brings, so the crystal may be unstable against one.", "The values with spin–orbit coupling rest on a further run, with no atom moved. All the others leave it out.", "The hull is built from a list of measured and predicted phases of these elements, in the same method. Most of those were relaxed by a learned potential and then loosely by DFT, which in a few left the potential's cell as it was.", "In our tests the cohesive energies of 22 transition metals missed by 0.4 eV per atom on average, and a compound carries its elements' errors in proportion.", "The states at the Fermi level are averaged over about 0.1 eV.", "The formation energy is relative to ω-Ti (lower in r²SCAN than its usual form) and trigonal Te."], "values": {"formation_energy_eV_per_atom": -0.452, "energy_above_hull_meV_per_atom": 139, "cohesive_energy_eV_per_atom": 4.33, "band_gap_eV": 0.0, "states_at_fermi_level_per_eV_per_atom": 0.65, "unenhanced_sommerfeld_coefficient_mJ_per_K2_per_mol_of_atoms": 1.54, "density_g_per_cm3": 6.78, "volume_Å3_per_atom": 18.24, "magnetic_order": "none", "formation_energy_with_spin_orbit_eV_per_atom": -0.444, "band_gap_with_spin_orbit_eV": 0.0, "states_at_fermi_level_with_spin_orbit_per_eV_per_atom": 0.65, "dimensions_of_bonding": 3, "is_polar": false, "nearest_neighbours_Å": {"Ti–Ti": 2.88, "Ti–Te": 2.9}, "neighbours": {"Ti": "5 Ti (4 at 2.88 and 1 at 2.95 Å) and 5 Te at 2.90 Å", "Te": "10 Ti at 2.90 Å"}, "lowest_mixture_of_other_formulas": [{"formula": "Ti5Te4", "space_group": "I4/m", "share_of_atoms": 0.75, "formation_energy_eV_per_atom": -0.788, "structure_is_from": "the Materials Project"}, {"formula": "Ti", "share_of_atoms": 0.25}], "energy_above_that_mixture_meV_per_atom": 139}, "structure": {"cell": {"a": 3.535, "c": 8.757}, "sites": [["Ti", "4e", 0, 0, 0.3316], ["Te", "2a", 0, 0, 0]], "relaxed_in": "r²SCAN", "before_relaxation": {"source": "a calculated one from the Open Quantum Materials Database", "space_group": "I4/mmm", "cell": {"a": 3.524, "c": 8.792}, "sites": [["Ti", "4e", 0, 0, 0.3297], ["Te", "2a", 0, 0, 0]]}}, "notes_on_the_results": {"notes": ["Through its 5 Te, Ti shares a face with 1 Ti, edges with 12 Ti, and corners with 17 Ti (Ti–Te–Ti 119 to 180°).", "Another structure of this formula, one built by analogy with a form of Hf₂Te, in space group C2/m, lies 105 meV per atom below the crystal. That structure has a formation energy of −0.557 eV per atom and 20.7 Å³ per atom, and is listed with 12 atoms in its primitive cell. On its own mesh of k-points, that structure's gap is zero in r²SCAN (a full calculation may find another magnetic order, and a gap that differs by about 1 eV).", "No lower state came from starting with parallel or opposed spins."]}, "run_times": {"relaxation_and_ground_state": ["The learned potential PET-MAD, first guess at the structure, which DFT may not use (3 atoms): 11 s on 4 vCPUs (Intel Xeon).", "r²SCAN single point, 10 runs: from 4 s (3 atoms, 576 k-points, light settings) to 9 s (6 atoms, 288 k-points, spin-polarised, light settings) on 4 vCPUs (AMD EPYC), summing to 71 s.", "r²SCAN relaxation (3 atoms, 864 k-points, 7 steps): 10 s on 4 vCPUs (AMD EPYC).", "r²SCAN relaxation (3 atoms, 4,000 k-points, 5 steps): 8 s on 16 vCPUs (AMD EPYC).", "r²SCAN single point with band energies (3 atoms, 864 k-points, bands at 348 k-points): 10 s on 4 vCPUs (AMD EPYC).", "r²SCAN single point with density of states (3 atoms, 3,087 k-points): 13 s on 4 vCPUs (AMD EPYC).", "r²SCAN+SOC single point with density of states (3 atoms, 3,087 k-points): 10 s on 16 vCPUs (AMD EPYC).", "Together these used 12 vCPU-minutes."]}}